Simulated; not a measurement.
{"formula": "AlAsO4", "space_group": "Cmcm", "property": "effective masses", "method": {"name": "r²SCAN without spin–orbit coupling or phonons, as the bare bands' conductivity masses, averaged over each edge's carriers at 300 K", "program": "The DFT code and BoltzTraP2 26.3.1", "known_error": "In our tests against HSE06 with spin–orbit coupling, r²SCAN's mean masses were 8% off for the electrons of 12 semiconductors and 13% off for the holes of nine, which were mostly too light."}, "notes": ["A carrier's mass is the harmonic mean over directions.", "The distance to the next band is the least at one k-point, among the states within 0.1 eV of the edge.", "The remaining notes are on the crystal's structure and ground state.", "The gap in r²SCAN is typically 20 to 30% too narrow, by our tests."], "caution": "The crystal's structure or ground state is in some doubt; see the notes after the results.", "structure": {"cell": {"a": 5.304, "b": 7.875, "c": 6.011}, "sites": [["Al", "4a", 0, 0, 0], ["As", "4c", 0, 0.3466, 0.25], ["O", "8f", 0, 0.2307, 0.0207], ["O", "8g", 0.2407, 0.9792, 0.25]], "relaxed_in": "r²SCAN", "starting_structure": "a calculated one from the Alexandria database"}, "values": {"electron_mass_mₑ": 0.42, "electron_masses_by_direction_mₑ": {"along a": 0.33, "along b": 0.48, "along c": 0.51}, "electron_density_of_states_mass_mₑ": 0.42, "effective_density_of_conduction_states_at_300_K_per_cm3": 6.9e+18, "conduction_bottom_at": "Γ", "distance_to_the_next_conduction_band_eV": 1.76, "hole_mass_mₑ": 2.5, "hole_masses_by_direction_mₑ": {"along a": 0.97, "along c": 8.4, "along b": 21}, "hole_density_of_states_mass_mₑ": 6.7, "effective_density_of_valence_states_at_300_K_per_cm3": 4.3e+20, "valence_top_at": "Γ", "distance_to_the_next_valence_band_eV": 0.0}, "ground_state": {"method": "r²SCAN", "program": "dft", "energy_above_hull_meV_per_atom": 34, "magnetic_order": "none"}, "notes_on_the_results": {"notes": ["The remaining notes are on the crystal's structure and ground state.", "The crystal lies 34 meV per atom above another structure of this formula, a measured one (COD 9008401) in space group P3_221."]}, "run_times": {"this_property": ["r²SCAN single point with band energies (12 atoms, 72 k-points, bands at 93 k-points): 9 s on 4 vCPUs (AMD EPYC).", "r²SCAN single point with band energies, 4 runs (12 atoms, 72 k-points): from 6 s (bands at 265 k-points) to 15 s (bands at 248 k-points) on 16 vCPUs, summing to 34 s.", "BoltzTraP2, band interpolation and Boltzmann transport (12 atoms, 4 bands, 582 irreducible k-points): 7 s on 4 vCPUs (Intel Xeon).", "Together these used 10 vCPU-minutes."]}}